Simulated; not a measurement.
{"step": "C2H5* → CH3CH* + H*", "face": "Ni₂Al₃(10-11)", "about": "Part of a network of reactions for the thermal atomic layer deposition of Ni2Al3 on itself. The slab was cut from the crystal at rev-vdW-DF2's lattice (a = 4.023, c = 4.895 Å), and is 8.5 Å thick, with its lowest 56% of atoms held and Al outermost. In rev-vdW-DF2 it had the lowest surface energy of 27 endings of 9 low-index faces that aren't polar, each in its smallest cell, at chemical potentials midway between those of the film's equilibria with its two neighbouring solids. In rev-vdW-DF2's tests of this slab with Cl, CO and an adatom, a finer k-mesh than the energies' moved an energy of adsorption by up to 0.01 eV (0.9%), a wider cell (where the site was the same) by 0.01 eV (0.9%), and more held layers by 0.04 eV (2.9%), where the percentages are of those energies' mean size.", "method": "Plane-wave PAW DFT in our DFT code. rev-vdW-DF2 made the structures and vibrations, from starts that learned potentials proposed, and r²SCAN+rVV10, optB88-vdW and RPBE are single points on those structures. optB88-vdW is close kin to rev-vdW-DF2, so their agreement shows little, and RPBE has no dispersion, so it binds large fragments too weakly. A star marks what is adsorbed. Each fragment is alone in its cell on a clean face, where a film that grows is crowded and rough. Energies are electronic, with no zero-point energy unless they say so. The slab is Al60Ni30, with its lowest 50 atoms held, in a cell of 1.21 nm² by 25 Å, with a dipole correction. Its k-mesh is 2×2 shifted for structures and 3×3 for energies, which are extrapolated from a Gaussian smearing of 0.2 eV. Each energy had a search for lower electronic states. rev-vdW-DF2's also tested for a magnet, and the other methods have spin only where it found one. Wavenumbers are with the slab held still, so by the reduced mass the stretch of a bond to one of its atoms is too low, by up to about half where that atom is much the lighter. Reactants and products are each at their lowest found, and apart, from runs that aren't among those timed here. Atoms count as bonded within 1.22 times the sum of their covalent radii plus 0.1 Å, and hollows of different stacking aren't told apart.", "search": "The learned potential PET-MAD began 18 scans and 40 guesses with the bonds half made, and refined the lowest, which it also tried at 24 other places. Another learned potential climbed from 32 copies of the lowest tops. DFT tried 4 of the lowest paths, and a lower one may exist. Moves between sites and conformers are taken to be faster than the step. One calculator jumped between all these structures, which is the likely cause of any warning on its trajectory's energy.", "known_errors": ["Against 15 barriers of small molecules on Ru, Rh, Ir and NiAl, derived from measurements (three are those of functionals that match molecular beams, one of them RPBE), the mean absolute error was 0.41 eV (46% of the mean size) in rev-vdW-DF2, 0.50 (55%) in r²SCAN+rVV10, 0.35 (39%) in optB88-vdW and 0.16 (18%) in RPBE. On average rev-vdW-DF2 put the 7 from the gas 0.56 eV (77%) too low, the 5 splittings on the surface 0.29 eV (31%) too low and the 3 recombinations 0.28 eV (22%) too high. In rev-vdW-DF2, 29 differences between them of over 0.2 eV (0.87 on average) were 58% off, and 86% had the right sign. So rev-vdW-DF2 missed our pass mark (0.2 eV and 25%, with differences under 50% off and 85% right in sign). RPBE met it. Trends between faces are barely tested. No measured case had a halogen, a precursor or a large ligand, or was on Mo or a silicide.", "A random 162 steps were searched again on PET-MAD alone, about three times as hard and from another seed. In rev-vdW-DF2 its top was over 0.1 eV lower (about 14% of a typical barrier) in 24, and that much higher in 11. Only 10 of the lower ones were converged saddles that lead to the products, and those were at most 0.5 eV lower.", "As a test of the program alone, VASP made r²SCAN+rVV10 single points on the same structures for 1099 steps of smaller fragments without spin. Its barriers differed from our DFT code's by a mean 0.004 eV (0.6% of their mean size), and by at most 0.03."], "outcome": "The top is a saddle that was converged on DFT's forces, with a negative curvature along its mode. DFT relaxations from its two sides gave the structures before and after it. Those could stop at 0.05 eV/Å, so either may be a shelf and no true minimum.", "top_above_the_reactants_eV": {"rev-vdW-DF2": 1.47, "r²SCAN+rVV10": 1.57, "optB88-vdW": 1.52, "RPBE": 1.52, "range": "0.10 eV, 7% of their mean size (0.10 eV without RPBE)"}, "reaction_energy_eV": {"rev-vdW-DF2": 0.01, "r²SCAN+rVV10": 0.05, "optB88-vdW": -0.04, "RPBE": 0.02, "range": "0.09 eV, of values near zero (0.09 eV without RPBE)", "signs": "differ"}, "rates": {"about": "By transition-state theory, at kT/h over the highest in free energy of the top and the two sides, with no tunnelling, diffusion or count of equivalent paths. Where two fragments meet, a constant is per site, and is to be multiplied by both coverages. The adsorbate's atoms vibrate harmonically on a rigid slab, with imaginary modes and those under 50 cm⁻¹ raised to that, which understates the entropy of what is loosely bound.", "°C": [200, 300, 400], "forward": {"rev-vdW-DF2_zero_point_change_to_the_top_eV": -0.17, "rev-vdW-DF2_prefactor_over_the_top_at_300_°C_per_s": "2.0e+12", "log10_rate_constant_per_s": {"rev-vdW-DF2": [-1.6, 0.9, 2.6], "r²SCAN+rVV10": [-2.6, 0.0, 1.9], "optB88-vdW": [-2.1, 0.5, 2.3], "RPBE": [-2.1, 0.5, 2.3], "range": [1.0, 0.9, 0.7], "range_without_RPBE": [1.0, 0.9, 0.7]}}, "backward": {"rev-vdW-DF2_zero_point_change_to_the_top_eV": -0.04, "rev-vdW-DF2_prefactor_over_the_top_at_300_°C_per_s": "8.8e+12", "log10_rate_constant_per_s": {"rev-vdW-DF2": [-2.3, 0.4, 2.3], "r²SCAN+rVV10": [-2.8, 0.0, 1.9], "optB88-vdW": [-3.2, -0.4, 1.6], "RPBE": [-2.7, 0.1, 2.0], "range": [0.9, 0.8, 0.7], "range_without_RPBE": [0.9, 0.8, 0.7]}}}, "in_rev-vdW-DF2": {"apart": {"C2H5*": "C to 1 Al", "CH3CH*": "C to 2 Al", "H*": "H to 1 Al"}, "along_the_path": {"before": {"eV_against_the_top_on_the_structures_mesh": -1.47, "parting_C1–H2_Å": 1.11, "bonded": "C to 1 Al"}, "top": {"eV_against_the_top_on_the_structures_mesh": 0.0, "parting_C1–H2_Å": 1.72, "bonded": "C to 2 Al; H to 1 Al"}, "after": {"eV_against_the_top_on_the_structures_mesh": -0.73, "parting_C1–H2_Å": 2.82, "bonded": "C to 2 Al; H to 2 Al"}}, "at_the_top": {"bonds_to_the_slab_Å": {"C1–Al(s)": [2.09, 2.15], "H2–Al(s)": [1.76]}, "own_bonds_Å": {"C1–H3": 1.11, "C1–C4": 1.52, "C4–H5": 1.1, "C4–H6": 1.1, "C4–H7": 1.1}, "bader_charge_e": -1.51, "bader_charges_e": {"C1": -0.98, "H2": -0.53, "H3": 0.0, "C4": 0.02, "H5": -0.0, "H6": -0.03, "H7": 0.0}, "work_function_eV": {"clean": 3.87, "with_it": 3.81}, "largest_move_of_a_slab_atom_Å": 0.38, "wavenumbers_cm-1": "1145i 100 121 210 261 305 420 602 858 956 971 1018 1191 1300 1344 1415 1424 2884 2900 2935 2953", "structure_Å": "C1 0.00 0.00 1.83; H2 -0.70 -1.52 1.42; H3 -1.02 0.03 2.25; C4 1.03 0.02 2.94; H5 1.03 -0.92 3.53; H6 2.05 0.15 2.55; H7 0.84 0.84 3.66; Al(s) 0.49 -1.25 0.15; Al(s) -0.13 1.35 0.25"}}, "run_times": ["a search for a fragment's poses with the learned potential PET-MAD (97 atoms): 343 s on 16 vCPUs (Intel Xeon).", "a search for a step's saddles with the learned potential PET-MAD (97 atoms): 1,560 s on 16 vCPUs (AMD EPYC).", "rev-vdW-DF2 search for a saddle and its ends in our DFT code, with the learned potential PET-MAD choosing the steps, 2 runs (97 atoms): 562 to 667 s each on 16 vCPUs (AMD EPYC, Intel Xeon).", "rev-vdW-DF2 relaxation of a slab in our DFT code (90 atoms): 31 s on 16 vCPUs (AMD EPYC).", "rev-vdW-DF2 single point on a slab in our DFT code, with a search for lower electronic states, 3 runs (90 to 97 atoms): 43 to 650 s each on 16 vCPUs (Intel Xeon).", "r²SCAN+rVV10 single point on a slab in our DFT code, with a search for lower electronic states, 2 runs (90 to 97 atoms): 135 to 151 s each on 16 vCPUs (AMD EPYC).", "optB88-vdW single point on a slab in our DFT code, with a search for lower electronic states, 2 runs (90 to 97 atoms): 32 to 53 s each on 16 vCPUs (AMD EPYC, Intel Xeon).", "RPBE single point on a slab in our DFT code, with a search for lower electronic states, 2 runs (90 to 97 atoms): 39 to 42 s each on 16 vCPUs (AMD EPYC).", "searches for saddles and their ends with a learned potential, and not DFT (97 atoms): 5 s on one shared H100.", "rev-vdW-DF2 force constants of an adsorbate by finite differences in our DFT code, 2 runs (97 atoms): 355 to 600 s each on 16 vCPUs (Intel Xeon)."]}